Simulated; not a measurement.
{"formula": "Ba8Ag2Sn", "space_group": "P1", "property": "Mössbauer parameters", "of": {"nucleus": "119Sn"}, "method": {"name": "r²SCAN", "program": "dft", "known_error": "In our tests its isomer shifts missed 27 measured ones by 0.12 mm/s on average, and its splittings were typically a quarter off, and too large for tin(II)."}, "notes": ["The parameters are for atoms at rest. Velocities are for the γ ray of 23.87 keV. The splitting has the sign of eQVzz, for the excited level's tabulated quadrupole moment Q of −132 mb (Stone, IAEA, INDC(NDS)-0833, 2021).", "The hyperfine field rests on the calculated magnetic order, leaves out its orbital and dipolar parts, and isn't given as a value. At Sb in Pd₂MnSb it was 15% too large (Phys. Rev. C 13, OSTI 7362589).", "The isomer shift is against CaSnO₃ or SnO₂, from the density at the nucleus by a straight line that is fitted to the measured shifts of 27 sites. How well it ranks similar crystals hasn't been tested.", "Spin–orbit coupling is left out, which can move the gradients at and beside Sn. In our tests it moved some heavy elements' by next to nothing, and Bi's in Bi₂Se₃ by over half.", "The gradients are those of the magnetic state, whose order, uneven filling of the orbitals or slight distortion can give a site a gradient or an asymmetry that the structure's symmetry forbids."], "caution": "The crystal's structure or ground state is in some doubt; see the notes after the results.", "structure": {"cell": {"a": 7.66, "b": 7.957, "c": 9.134, "alpha": 98.77, "beta": 103.91, "gamma": 100.25}, "sites": [["Ba", "1a", 0, 0, 0], ["Ba", "1a", 0.0268, 0.4376, 0.4548], ["Ba", "1a", 0.1968, 0.5496, 0.9516], ["Ba", "1a", 0.2507, 0.0355, 0.6512], ["Ba", "1a", 0.4701, 0.2094, 0.3225], ["Ba", "1a", 0.6025, 0.6948, 0.6614], ["Ba", "1a", 0.6831, 0.3594, 0.9752], ["Ba", "1a", 0.7343, 0.8388, 0.3017], ["Ag", "1a", 0.2151, 0.7874, 0.3026], ["Ag", "1a", 0.4981, 0.9351, 0.9791], ["Sn", "1a", 0.7922, 0.1546, 0.6579]], "relaxed_in": "r²SCAN", "starting_structure": "a calculated one from the Alexandria database"}, "values": {"sites": {"Sn": {"isomer_shift_mm_per_s": 1.98, "quadrupole_splitting_mm_per_s": 0.52, "Vzz_1e21_V_per_m2": -6.24, "asymmetry": 0.13, "Vzz_axis": "at 38° to its shortest bond (to Ba)", "contact_hyperfine_field_T": null}}}, "ground_state": {"method": "r²SCAN", "program": "dft", "energy_above_hull_meV_per_atom": 64, "magnetic_order": "ferromagnetic", "kind_of_order_is_decided_in_this_method": false}, "notes_on_the_results": {"notes": ["At Sn the calculation gives a contact hyperfine field of +4.8 T, counted as positive along the crystal's net spin moment.", "By Löwdin's projections, Sn's valence shell holds 1.42 s and 3.17 p electrons, of which the p orbital along the axis of Vzz holds 1.06 electrons, and the two across it 1.05 each on average. These counts move charge from anions to cations, so they compare only between sites with like neighbours, and to about 0.03 electron. In our tests an imbalance of under 0.2 electron followed the gradient poorly. In a few test crystals an s electron was worth about +3.6 mm/s of shift, and a p electron −0.4.", "The remaining notes are on the crystal's structure and ground state.", "The crystal's relaxation moved far from the starting structure.", "The crystal's relaxation began in space group Cm with 11 atoms in the primitive cell, and didn't keep that symmetry.", "The magnetic order is undecided, since no other order was obtained on this structure. DFT often gives a metal weak moments that the real one lacks, so this one's may not be real."]}, "run_times": {"this_property": ["r²SCAN single point with electric field gradients, with its SCF unconverged, 4 runs (11 atoms, spin-polarised): from 14 min (200 k-points) to 89 min (420 k-points) on 16 vCPUs (Intel Xeon), summing to 3.0 h.", "r²SCAN single point with electric field gradients (11 atoms, 420 k-points, spin-polarised): 31 min on 32 vCPUs (Intel Xeon).", "r²SCAN single point with electric field gradients (11 atoms, 200 k-points, spin-polarised): 24 min on 16 vCPUs (Intel Xeon).", "r²SCAN single point (11 atoms, 200 k-points, spin-polarised): 37 min on 16 vCPUs (Intel Xeon).", "Together these used 81 vCPU-hours."]}}